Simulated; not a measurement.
{"formula": "Sc8Co2Sn", "space_group": "C2/m", "property": "magnetic ground state among collinear orders", "method": {"name": "r²SCAN", "program": "dft", "known_error": "On metals of V to Ni other than oxides and halides in our tests, it told rightly whether a magnet has a net moment or is an antiferromagnet in 82 of 96, made strong magnets' net moments 14% too large on average, and gave moments to 13 of 22 that have no magnetic order. Its competing phases and elements may have used any of our builds. Put on one zero, their energies agreed within 0.13 meV per atom in nine of ten, but about one magnetic run in fifty ended in another state."}, "notes": ["The moments are spins alone, and a site's is that within a sphere whose radius is about 0.4 of its atom's shortest bond.", "A label such as Sc1 counts that element's sites, in the structure's order.", "The values with spin–orbit coupling rest on a further run, with no atom moved and the spins started along c. All the others leave it out.", "r²SCAN puts the magnetic metals Cr, Fe and Co too low in energy beside many of their compounds, so one that has been made can seem unstable, most of all where that element is among its competing phases.", "Plain r²SCAN's moments in the antiferromagnetic metals that we tested were about right where the measured ones are large, but 1 to 2 μB too high where those are about 2 μB or less. Plain r²SCAN also gives moments, small or large, to many metals that have no magnetic order."], "caution": "Some of these results are doubtful; see the notes after them.", "structure": {"cell": {"a": 8.218, "b": 12.309, "c": 4.792, "beta": 103.12}, "sites": [["Sc", "4g", 0, 0.2523, 0], ["Sc", "4i", 0.3881, 0, 0.2003], ["Sc", "8j", 0.1974, 0.132, 0.5756], ["Co", "4h", 0, 0.3119, 0.5], ["Sn", "2a", 0, 0, 0]], "relaxed_in": "r²SCAN", "starting_structure": "a calculated one from the Alexandria database"}, "values": {"magnetic_order": "antiferromagnetic", "kind_of_order_is_decided_in_this_method": true, "net_moment_μB_per_formula_unit": 0.0, "site_moments_μB": {"Sc1": [0.1, -0.1], "Sc2": [0.23, -0.23], "Sc3": [0.21, -0.21], "Co": [0.82, -0.82], "Sn": [0.05, -0.05]}, "with_spin_orbit": {"sizes_of_spin_moments_μB": {"Sc": {"from": 0.1, "to": 0.22}, "Co": 0.82}}, "without_it_on_the_same_k_points": {"sizes_of_spin_moments_μB": {"Sc": {"from": 0.1, "to": 0.22}, "Co": 0.82}}, "list_of_orders": [{"order": "the ground state's order (spins opposed in none of the Co–Sc3 pairs at 2.67 Å, all at 2.74 Å, all of the Co–Co pairs at 4.41 Å and none at 4.59 Å)", "energy_meV_per_magnetic_atom": -14.7}, {"order": "parallel spins on Co", "energy_meV_per_magnetic_atom": -2.7}, {"order": "parallel spins (0.1 μB on Sc)", "energy_meV_per_magnetic_atom": 0}, {"order": "spins opposed in all of the Co–Sc3 pairs at 2.67 Å, all at 2.74 Å, none of the Co–Co pairs at 4.41 Å and all at 4.59 Å (0.3 μB on only half of the Sc)", "energy_meV_per_magnetic_atom": 0.8}]}, "ground_state": {"method": "r²SCAN", "program": "dft", "energy_above_hull_meV_per_atom": 85}, "notes_on_the_results": {"notes": ["By their coarse meshes of k-points, the list's energies can be several meV off.", "Spins are opposed in all of the Co–Co pairs at 4.38 Å and in none at 4.63 Å. The spins form alternating (100) layers, 4.0 Å apart.", "This is the lowest state found from 13 collinear starts. The list's distances and energies, per Co, are from rougher runs with fewer k-points, on the structure relaxed from parallel spins. With the two compared states relaxed and with the full k-points, this state lies 10.2 meV per Co below the state whose large Co spins are parallel. The list leaves out further states, from +3.6 up."]}}